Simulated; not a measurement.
{"formula": "Rb2Hf(PO4)2", "space_group": "P-3", "property": "spin–orbit splittings at the band edges", "method": {"name": "r²SCAN with spin–orbit coupling", "program": "dft", "known_error": "In our tests on 11 semiconductors with no atom heavier than tellurium, r²SCAN's split-off energies were typically 5% under the measured ones (in Carrier and Wei, arXiv:cond-mat/0403409), while its gaps are usually too narrow, and its spin splittings have had only one test against measurement (Sakano et al., arXiv:1205.3005)."}, "notes": ["The bands, and so the gap, were made self-consistent with spin–orbit coupling, with no atom moved.", "The crystal has an inversion, which with time reversal keeps every level twofold, so no band's spins are split.", "The remaining notes are on the crystal's structure and ground state.", "The gap in r²SCAN is typically 20 to 30% too narrow, by our tests."], "values": {"r²SCAN_gap_without_the_coupling_eV": 5.56, "r²SCAN_gap_with_the_coupling_eV": 5.56, "valence_top_at": "A", "conduction_bottom_at": "Γ", "valence_spin_splitting_meV": 0, "valence_spin_splitting_coefficient_α_eV_Å": 0, "conduction_spin_splitting_meV": 0, "conduction_spin_splitting_coefficient_α_eV_Å": 0}, "structure": {"cell": {"a": 5.274, "c": 9.238}, "sites": [["Rb", "2d", "1/3", "2/3", 0.3464], ["Hf", "1a", 0, 0, 0], ["P", "2d", "1/3", "2/3", 0.8128], ["O", "2d", "1/3", "2/3", 0.6491], ["O", "6g", 0.1098, 0.3594, 0.8705]], "relaxed_in": "r²SCAN", "starting_structure": "a guess, made by putting other elements into another crystal's structure, and relaxing or resizing it with learned potentials"}, "ground_state": {"method": "r²SCAN", "program": "dft", "energy_above_hull_meV_per_atom": 0, "magnetic_order": "none"}, "notes_on_the_results": {"notes": ["Without the coupling, neither edge is a threefold level that lies clear of the other bands, so no split-off energy is given."]}, "run_times": {"this_property": ["r²SCAN+SOC single point with band energies (13 atoms, 48 k-points, with a search for the band edges over many further k-points): 17 s on 16 vCPUs (Intel Xeon)."]}}